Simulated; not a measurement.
{"formula": "Sc2RuB6", "space_group": "Pbam", "property": "Bader charges", "method": {"name": "r²SCAN, with Bader's analysis of the density", "program": "our DFT code", "known_error": "In our tests on over 100 crystals, our DFT code's and VASP's mean charges of an element differed by 0.01 e in the median, and by about 0.3 e at most, in perchlorates, where our DFT code's match a calculation with all the electrons."}, "notes": ["Sites are numbered by element in the order of the structure's list, and are given only where an element's atoms differ by 0.05 e or more.", "A Bader charge is not an oxidation state: in a salt it's usually smaller, and in an alloy it also counts how the atoms share the space.", "Our own script averages the atoms' charges, and gives any maximum of the density on a bond between two like atoms of a non-metal or metalloid to those atoms.", "Electrons between the atoms, as in an electride, count as an atom's unless the density has a maximum there."], "values": {"mean_charges_e": {"Sc": 1.67, "Ru": -0.03, "B": -0.55}, "charges_of_unlike_sites_e": {"Sc1": 1.62, "Sc2": 1.73, "B1": -0.51, "B2": -0.44, "B3": -0.76, "B4": -0.53, "B5": -0.52, "B6": -0.55}, "mean_basin_volumes_Å3": {"Sc": 9.2, "Ru": 14.2, "B": 8.9}}, "structure": {"cell": {"a": 8.848, "b": 11.155, "c": 3.477}, "sites": [["Sc", "4g", 0.056, 0.1269, 0], ["Sc", "4g", 0.1821, 0.4144, 0], ["Ru", "4g", 0.1385, 0.6797, 0], ["B", "4h", 0.0204, 0.2872, 0.5], ["B", "4h", 0.0535, 0.565, 0.5], ["B", "4h", 0.1028, 0.9718, 0.5], ["B", "4h", 0.1299, 0.8175, 0.5], ["B", "4h", 0.2065, 0.2359, 0.5], ["B", "4h", 0.2486, 0.0787, 0.5]], "relaxed_in": "r²SCAN", "starting_structure": "a calculated one from the Open Quantum Materials Database"}, "ground_state": {"method": "r²SCAN", "program": "our DFT code", "energy_above_hull_meV_per_atom": 0, "magnetic_order": "none"}, "run_times": {"this_property": ["Our DFT code, r²SCAN single point with Bader charges (36 atoms, 240 k-points): 25 s on 16 vCPUs (AMD EPYC)."]}}